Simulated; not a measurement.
{"formula": "Co2Ti3P6TeO24", "space_group": "R3", "property": "orbital make-up of the electronic states", "method": {"name": "r²SCAN+U (U = 2.3 eV on Co and 1.4 eV on Ti), with Löwdin's projections of the states", "program": "our DFT code", "known_error": "In our tests on eleven compounds of Cr to Ni, VASP's U, which acts on other orbitals than our DFT code's, gave the d states 1 to 9 points more of the valence edge, in one made the lowest empty state another band's, and moved the d states' centre up by up to 0.4 eV and the anion's p down by up to 0.6 in the five where those were compared, while another choice of orbitals often changes a share by 10 to 60% of itself."}, "notes": ["Our DFT code projects the states on free atoms' orbitals, made orthogonal by Löwdin's method, and our own script averages over energy, so counts and shares are approximate.", "A shell's centre is the mean energy of the middle 80% of its filled states, over all its element's atoms, and its marks are the means around their 10% and 90% points. Its count includes its share of the bonds, so a formally empty shell has one too.", "Energies are from the valence-band top, and states are counted down to −12 eV, or −17 for Te 5s. A shell may have gaps between its marks, so its centre is a mean and needn't be a level. Weight in a distant band can pull a mark far out, and the centre too.", "The U lowers the filled states of the shell that it acts on and raises the empty ones, so these figures depend on its size.", "The shares of the highest filled and the lowest empty state are means over any states that are degenerate with them. Those within 0.3 eV can differ, since a flatter band nearby can outweigh that state.", "The rest of the states lies in shells that aren't named, such as most elements' outer s, or in no orbital, as between the atoms. Most metals' empty p shells aren't projected on, so their neighbours' counts and shares take in part of that weight.", "These states are calculated without spin–orbit coupling, which would split Te 5p.", "The remaining notes are on the crystal's structure and ground state.", "In our tests on oxides, the gap in r²SCAN with a U missed measured ones by 0.5 eV on average, and was about as often too wide as too narrow.", "r²SCAN+U can choose the wrong magnetic order, or give one to a crystal that really has none."], "caution": "Some of these results are doubtful; see the notes after them.", "values": {"filled_shells": {"Co 3d": {"electrons_per_atom": 7.2, "centre_eV": -4.11, "lower_mark_eV": -6.7, "upper_mark_eV": -2.2}, "Ti 3d": {"electrons_per_atom": 2.0, "centre_eV": -4.82, "lower_mark_eV": -9.0, "upper_mark_eV": -0.1}, "P 3p": {"electrons_per_atom": 1.0, "centre_eV": -7.55, "lower_mark_eV": -8.9, "upper_mark_eV": -4.8}, "Te 5s": {"electrons_per_atom": 1.7, "centre_eV": -10.46, "lower_mark_eV": -14.0, "upper_mark_eV": -1.8}, "Te 5p": {"electrons_per_atom": 1.7, "centre_eV": -8.03, "lower_mark_eV": -10.9, "upper_mark_eV": -4.3}, "O 2p": {"electrons_per_atom": 5.0, "centre_eV": -5.34, "lower_mark_eV": -8.9, "upper_mark_eV": -2.9}}, "shares_within_0.3_eV_of_the_valence_band_top_percent": {"Ti 3d": 69, "Co 3d": 14, "O 2p": 12, "P 3p": 1, "the rest": 4}, "shares_within_0.3_eV_of_the_conduction_band_bottom_percent": {"Ti 3d": 67, "Co 3d": 17, "O 2p": 10, "P 3p": 1, "the rest": 4}, "shares_of_the_highest_filled_state_percent": {"Ti 3d": 68, "O 2p": 14, "Co 3d": 13, "P 3p": 1, "the rest": 4}, "shares_of_the_lowest_empty_state_percent": {"Ti 3d": 56, "Co 3d": 29, "O 2p": 8, "P 3p": 1, "the rest": 5}, "other_spins_edge_below_the_valence_band_top_eV": 1.76, "other_spins_edge_above_the_conduction_band_bottom_eV": 0.18, "top_and_bottom_have_opposite_spins": false}, "structure": {"cell": {"a": 8.736, "c": 20.266}, "sites": [["Co", "3a", 0, 0, -0.004], ["Co", "3a", 0, 0, 0.4961], ["Ti", "3a", 0, 0, 0.1301], ["Ti", "3a", 0, 0, 0.3445], ["Ti", "3a", 0, 0, 0.6374], ["P", "9b", -0.0004, 0.704, 0.2381], ["P", "9b", 0.0292, 0.3546, 0.4102], ["Te", "3a", 0, 0, 0.8413], ["O", "9b", -0.0034, 0.1636, 0.4108], ["O", "9b", 0.0006, 0.8105, 0.2982], ["O", "9b", 0.0221, 0.8391, 0.9139], ["O", "9b", 0.098, 0.4204, 0.4797], ["O", "9b", 0.131, 0.6678, 0.8421], ["O", "9b", 0.1563, 0.4665, 0.3565], ["O", "9b", 0.1624, 0.4822, 0.7309], ["O", "9b", 0.1592, 0.6752, 0.2368]], "relaxed_in": "r²SCAN+U (U = 2.3 eV on Co and 1.4 eV on Ti)", "starting_structure": "a calculated one from the Alexandria database"}, "ground_state": {"method": "r²SCAN+U", "program": "our DFT code", "energy_above_hull_meV_per_atom": 92, "magnetic_order": "ferrimagnetic", "kind_of_order_is_decided_in_this_method": false}, "notes_on_the_results": {"notes": ["What a shell has below the lowest energy that is counted, as in the 2s bands of N, O and F, is left out, so its count can be short. That limit may run through a band here, so the marks and centres of Te 5p may depend on it.", "The remaining notes are on the crystal's structure and ground state.", "The magnetic order is undecided, since the lowest states are too close to rank with confidence.", "The electrons with a U may settle in several states, and this is the lowest that a search found in this cell."]}, "run_times": {"this_property": ["Our DFT code, r²SCAN+U single point with density of states (36 atoms, 4×4×4 k-mesh, 8×8×8 k-mesh for the density of states, spin-polarised): 4.8 min on 16 vCPUs (AMD EPYC)."]}}